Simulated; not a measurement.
{"formula": "ScAgSi", "space_group": "Pnma", "property": "Bader charges", "method": {"name": "r²SCAN, with Bader's analysis of the density", "program": "our DFT code", "known_error": "In our tests on over 100 crystals, our DFT code's and VASP's mean charges of an element differed by 0.01 e in the median, and by about 0.3 e at most, in perchlorates, where our DFT code's match a calculation with all the electrons."}, "notes": ["A Bader charge is not an oxidation state: in a salt it's usually smaller, and in an alloy it also counts how the atoms share the space.", "Our own script averages the atoms' charges, and gives any maximum of the density on a bond between two like atoms of a non-metal or metalloid to those atoms.", "Electrons between the atoms, as in an electride, count as an atom's unless the density has a maximum there."], "values": {"mean_charges_e": {"Sc": 1.57, "Ag": -0.55, "Si": -1.02}, "mean_basin_volumes_Å3": {"Sc": 11.6, "Ag": 19.8, "Si": 21.7}}, "structure": {"cell": {"a": 6.772, "b": 4.024, "c": 7.791}, "sites": [["Sc", "4c", 0.0296, 0.25, 0.1798], ["Ag", "4c", 0.142, 0.25, 0.5577], ["Si", "4c", 0.2466, 0.25, 0.8728]], "relaxed_in": "r²SCAN", "starting_structure": "a calculated one, made by putting other elements into a structure from the Materials Project or the Crystallography Open Database and relaxing it with the learned potential PET-OMat"}, "ground_state": {"method": "r²SCAN", "program": "our DFT code", "energy_above_hull_meV_per_atom": 29, "magnetic_order": "none"}, "notes_on_the_results": {"notes": ["The remaining notes are on the crystal's structure and ground state.", "Another structure of this formula, one built by analogy with a form of ScAgGe, in space group P-62m, lies 14 meV per atom below the crystal."]}, "run_times": {"this_property": ["Our DFT code, r²SCAN single point with Bader charges (12 atoms, 420 k-points): 13 s on 16 vCPUs (AMD EPYC)."]}}